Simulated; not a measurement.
{"formula": "Pb4Zr3TiO12", "space_group": "Pm", "property": "surface energy and band edges", "of": {"face": "(1 0 0)", "terminations": ["3 O, with 4 Pb at 0.34 Å beneath it as cut", "O, with Ti at 1.78 Å beneath it as cut"]}, "method": {"name": "r²SCAN on a slab", "program": "dft"}, "notes": ["The cut parts a slightly buckled plane of atoms, and a face that ends in the whole plane can have very different values.", "The cut breaks 4.4 Zr–O (2.01 to 2.02 Å), 1.5 Pb–O (2.55 Å) and 1.5 Ti–O (2.44 Å) bonds per nm², besides 3.0 Pb–O (2.83 Å) contacts, for the two new faces together.", "The slab's two sides differ, so its energy and stress are their means, and any pair of numbers is in the order of the terminations.", "The slab is bare and stoichiometric. A learned potential (PET-OMat) chose its cut.", "The values leave out spin–orbit coupling.", "The remaining notes are on the crystal's structure and ground state.", "In a wide-gap oxide of Ti, V, Nb, Ta, Mo or W, the gap in r²SCAN is typically 0 to 15% below the measured edge of absorption, by our tests.", "With spin–orbit coupling a gap in r²SCAN is usually too narrow, so it needn't be nearer the real one than the gap without."], "caution": "Some of these results are doubtful; see the notes after them.", "values": {"mean_surface_energy_J_per_m2": null, "ionisation_energy_eV": null, "electron_affinity_eV": null}, "structure": {"cell": {"a": 4.212, "b": 11.591, "c": 5.823, "beta": 91.01}, "sites": [["Pb", "1a", 0, 0, 0], ["Pb", "1b", -0.0028, 0.5, -0.0048], ["Pb", "2c", 0.9923, 0.2619, 0.4875], ["Zr", "1a", 0.5539, 0, 0.4537], ["Zr", "2c", 0.552, 0.2543, 0.9497], ["Ti", "1b", 0.532, 0.5, 0.451], ["O", "1a", 0.0767, 0, 0.4091], ["O", "1b", 0.1089, 0.5, 0.4264], ["O", "2c", 0.0753, 0.2604, 0.916], ["O", "2c", 0.6038, 0.1205, 0.1707], ["O", "2c", 0.6057, 0.3793, 0.6688], ["O", "2c", 0.6053, 0.1352, 0.6739], ["O", "2c", 0.6121, 0.3836, 0.1927]], "relaxed_in": "r²SCAN", "starting_structure": "a calculated one from the Materials Project", "slab": {"atoms": 100, "thickness_A": 21.1, "surface_cell": {"a": 5.82, "b": 11.59, "gamma": 90.0}}}, "ground_state": {"method": "r²SCAN", "program": "dft", "energy_above_hull_meV_per_atom": 31, "magnetic_order": "none"}, "notes_on_the_results": {"notes": ["As cut, the slab has an electric field inside, from a polar cut or from charge that passes between its sides, and it wasn't relaxed. Another termination of this face needn't have one. Such a field tilts a slab's levels, and makes its energy depend on its thickness. So its figures are unreliable, and none is given as a value."], "on_the_method": {"known_error": "None applies, since it gives no value."}}, "run_times": {"this_property": ["The learned potential PET-OMat, first guess at the structure, which DFT may not use (20 atoms): 15 s on 4 vCPUs (AMD EPYC).", "The learned potential PET-OMat, screening and relaxations of candidate slabs, 5 runs (at most 128 atoms): from 1.7 min (1 face) to 12 min (14 faces) on 16 vCPUs, summing to 22 min.", "r²SCAN single point, 25 runs: from 14 s (40 atoms, 6 k-points, cell with vacuum) to 11 min (120 atoms, 35 k-points, cell with vacuum) on 16 vCPUs (AMD EPYC), summing to 65 min.", "r²SCAN single point (200 atoms, 28 k-points, cell with vacuum): 11 min on 32 vCPUs (AMD EPYC).", "r²SCAN single point, 3 runs (20 atoms): from 17 s (50 k-points) to 26 s (48 k-points) on 4 vCPUs, summing to 61 s.", "r²SCAN relaxation in a fixed cell, 2 runs (6 k-points, cell with vacuum): 49 s (40 atoms, 11 steps) and 90 s (80 atoms, 9 steps) on 16 vCPUs (AMD EPYC).", "r²SCAN single point with band energies (80 atoms, 12 k-points, bands at 29 k-points, cell with vacuum): 2.3 min on 16 vCPUs (AMD EPYC).", "r²SCAN single point with band energies, 2 runs (20 atoms, bands at 1 k-point): 17 s (20 k-points) and 17 s (24 k-points) on 4 vCPUs (AMD EPYC).", "HSE06 single point with band energies (20 atoms, 20 k-points, bands at 5 k-points): 45 s on 16 vCPUs (AMD EPYC).", "HSE06 single point (40 atoms, 6 k-points, cell with vacuum): 18 min on 16 vCPUs (AMD EPYC).", "Together these used 35 vCPU-hours.", "These runs were for 9 cuts of its faces together."]}}